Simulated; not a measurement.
{"formula": "LaCuZn", "space_group": "Pmma", "property": "optical response and colour of a metal", "method": {"name": "r²SCAN", "program": "dft", "known_error": "In our tests on 21 metals, its reflectance near 633 nm missed the measured one by 4 percentage points in the median, but by 19 to 28 in copper, TiN and AuAl₂, and in an earlier test by 38 in VN."}, "notes": ["The spectrum is that of independent particles, without local fields or spin–orbit coupling. The free electrons' damping isn't calculated, but taken as 0.1 eV. The transitions between bands are smeared by 0.1 eV, and their lifetimes, which would smooth peaks and dips, are left out.", "A reflectance is a flat surface's at normal incidence, and the colour is that of its mirror reflection in daylight. They and ε are means over polarisations. The film is free-standing and has that mean ε, and the sunlight is AM1.5G. The sphere is far smaller than the wavelength, and a value for a range is a mean over photon energy.", "r²SCAN puts the filled d bands of Cu too high, so any transitions from them begin too low, in a true metal by some tenths of an eV. r²SCAN misplaces the f levels of La, so the transitions from or to them are unreliable.", "The lowest plasmon is taken as the first energy at which ε₁ rises through zero with an ε₂ under 2, or under 5 if that zero is sharp. The strongest peak of energy loss can lie far higher. Over 8 eV ε₁ often grazes zero, so the plasmon can be many eV wide, and another zero could have counted. Its energy hasn't been tested against measurement."], "structure": {"cell": {"a": 4.469, "b": 3.75, "c": 7.735}, "sites": [["La", "2e", 0.25, 0, 0.2336], ["Cu", "2f", 0.25, 0.5, 0.914], ["Zn", "2f", 0.25, 0.5, 0.5825]], "relaxed_in": "r²SCAN", "starting_structure": "a calculated one from the Alexandria database"}, "values": {"unscreened_plasma_energy_of_free_electrons_eV": 4.16, "least_unscreened_plasma_energy_over_polarisations_eV": 3.83, "polarisation_of_plasmon_and_onset": "along c", "lowest_plasmon_eV": 11.94, "interband_onset_eV": null, "reflectance_percent": {"450 nm": 49, "550 nm": 63, "633 nm": 71, "650 nm": 73}, "permittivity_at_633_nm": {"ε1": -12, "ε2": 11}, "interband_ε2": {"0.5 eV": 97, "0.75 eV": 64, "1 eV": 52, "1.25 eV": 30, "1.5 eV": 26, "2 eV": 10, "3 eV": 7.9, "5 eV": 6.4}, "plasmonic_quality_−ε1/ε2_at_633_nm": 1.1, "colour_CIELAB": {"L*": 84, "a*": 0, "b*": 13, "C*": 13}, "sunlight_absorbed_by_an_opaque_piece_percent": 31, "daylight_through_a_10_nm_film_percent": 38, "width_of_hyperbolic_range_eV": 0.0, "absorption_of_a_small_sphere_in_water_um2_per_um3": {"400 to 700 nm": 28, "700 to 1350 nm": 3.5}, "mean_interband_ε2_from_800_to_2500_nm": 50}, "ground_state": {"method": "r²SCAN", "program": "dft", "energy_above_hull_meV_per_atom": 15, "magnetic_order": "none"}, "notes_on_the_results": {"notes": ["The free electrons' plasma energy is 4.16 eV (3.8 along a, 3.9 along b and 4.7 along c). The plasmon is given for light polarised along c, where the crystal conducts best. That polarisation's ε₁ first rises through zero at 4.05 eV, but with an ε₂ of 4.6 that is too damped to count as a plasmon. With such a loss a zero counts only if its width is under a fifth of its energy, and this one's width is 1.70 eV. The lowest zero that is sharp, or has little loss, is the plasmon at 11.94 eV. By axis, the lowest plasmons are: 3.94 eV along a, none under 8 eV along b and none under 8 eV (a zero at 4.05 eV is too damped) along c.", "Up to 8 eV, the mean ε₂ of the transitions between bands has a local peak of 6.7 at 5.2 eV. For light polarised along c, the ε₂ of the transitions between bands is already over 1 at 0.3 eV, the lowest energy that is looked at, so no onset is given. A clear window, in which it stays under 1 just above the plasmon, is looked for only where the plasmon lies under 5 eV.", "At 633 nm, depending on the polarisation, it reflects 68% along a, 71% along b and 74% along c, a contrast of 6 points.", "The absorption of a small sphere of it in water has no strong, clear peak between 0.5 and 5 eV, but rises to 68 μm² per μm³ by 5 eV. The sphere's plasmon needs ε₁ near −3.5 and a small ε₂.", "From 3.94 eV to 4.95 eV, ε₁ is negative for one polarisation and positive for another. But to count as hyperbolic it has to be larger in size than ε₂ in both, and no such range is 0.05 eV wide. Within that stretch it comes nearest at 4.08 eV, where ε is 1.3 + 5.1i along a, −3.3 + 6.8i along b and 0.15 + 4.7i along c.", "The remaining notes are on the crystal's structure and ground state.", "Another structure of this formula, one from Alexandria in space group Pnma, lies 8 meV per atom below the crystal."]}, "run_times": {"this_property": ["r²SCAN single point with independent-particle optics (6 atoms, 448 k-points, 224-point k-mesh for the optics, 106 bands, k·p interpolation between the k-points): 72 s on 4 vCPUs (AMD EPYC)."]}}